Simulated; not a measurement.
{"subject": "Diffusion of one Ru adatom on Ru(0001) under 3% of biaxial tension", "series": ["Adatoms on Ru(0001) under 3% of biaxial tension, in which the adatom changes", "Ru adatoms on Ru(0001), under strain, in which the biaxial strain changes"], "substrate": "The cell has Ru₆₄ and one adatom, in 11.11 × 11.11 Å at 60°, and is 21.9 Å high. It was cut from the hcp crystal (a = 2.697 Å in r²SCAN+rVV10, and r²SCAN+rVV10's c/a of 1.577), with close-packed rows along x, and its lowest 32 atoms are held. The clean slab was relaxed in each semilocal method, also from one random shake, which found nothing lower by over 0.02 eV. No other reconstruction was tried, whatever the real face does.", "method": {"r²SCAN+rVV10": "Plane-wave PAW in the DFT code, with a cutoff of 450 eV (the middle of a smooth one), 3 × 3 k-points centred on Γ, Gaussian smearing of 0.15 eV extrapolated to zero, and a dipole correction. Spin is collinear, with a free moment. Each site and saddle is converged to 0.03 eV/Å on DFT's own forces, and each saddle's DFT curvature along its path is negative or nearly zero, unless a doubt says otherwise. Forces had an SCF tolerance of 1e-6 eV an atom, which is looser than the default. Each energy had the default, and the program's search for lower electronic states.", "PBEsol": "Converged in the same way at its own lattice constant (-0.2%), with a cutoff of 420 eV. Its points began at r²SCAN+rVV10's, and it had no search of its own for other sites or paths.", "RPBE": "Converged in the same way at its own lattice constant (+1.4%), with a cutoff of 420 eV. Its points began at r²SCAN+rVV10's, and it had no search of its own for other sites or paths.", "search": "The learned potential PET-MAD-S v1.6.0, corrected to this case's 13 r²SCAN+rVV10 points, proposed the structures. From 6 unlike places it found 2 sites and traced 2 paths between sites, and 1 exchange with one surface atom, of which DFT followed the lowest if it came within about 0.6 eV of the hops. Every energy here is DFT's, but which sites a saddle joins, and the stability of each point in other directions, rest on that corrected potential.", "left_out": "The energies have no zero-point or thermal part, and no spin–orbit coupling. The cell is neutral, and the surface has no defects but those named."}, "known_errors": ["No measurement on a strained, capped, alloyed or partly covered metal was compared. Against 87 measured barriers on flat faces, mostly of metals, r²SCAN+rVV10's median error is 26% (0.08 eV), more often too high than too low, which misses our mark of 20%. Between cases that share an adatom or a substrate and differ by over 0.1 eV, it has the right order in 169 of 186 pairs, with a mean error of 47% of the mean difference. The measurements have errors too, and those of different laboratories sometimes differ severalfold. On the 67 that all three have, the median errors are 25% in r²SCAN+rVV10, 26% in PBEsol and 19% in RPBE.", "Against 26 measured adsorption energies of metal atoms, nearly all on metals, r²SCAN+rVV10's median error is 26% (0.53 eV; always guessing the measured median gives 15%), and it binds too strongly in 21. That misses our mark of 10%.", "A harder search from other starts, begun on another potential, was made for 24 random cases of this sort. It changed none of 31 barriers by over 0.03 eV, and 2 more had a value in only one of the searches. Rearranged structures are only met by chance, and it met one over 0.1 eV below the usual search's lowest in 1 of those cases. In one its lowest site was 1.6 eV (20%) higher.", "In 15 random cases on flat metals, two more layers with a finer k-mesh and more vacuum changed barriers by a mean of 0.01 eV (2% of their mean size) and at most 0.03 eV, and adsorption energies by a mean of 0.04 eV (1% or less of their mean size) and at most 0.14 eV. In 1 case the larger cell gave no barrier. In one more the two cells' lowest sites were unlike structures, 2.8 eV apart.", "In 11 random cases on flat metals, a wider cell changed barriers by a mean of 0.01 eV (3% of their mean size) and at most 0.07 eV, and adsorption energies by a mean of 0.04 eV (1% of their mean size) and at most 0.11 eV. In one more the two cells' lowest sites were unlike structures, 1.1 eV apart."], "meanings": "An adsorption energy is from the clean slab and the free atom, and is negative where the atom binds. A barrier for hopping is the highest saddle on the lowest route that was found from the adatom's lowest site to a copy of it, less that site's energy. A structure counts as rearranged, and not as a site, if an atom of the slab has left its place, or if the adatom lies over 2 Å below where it would touch the slab from above (by covalent radii).", "energies_eV": {"barrier for hopping, in the easiest direction": {"r²SCAN+rVV10": 0.567, "PBEsol": 0.64, "RPBE": 0.598}, "adsorption energy": {"r²SCAN+rVV10": -5.581, "PBEsol": -6.558, "RPBE": -5.063}}, "agreement_between_methods": ["The barrier for hopping spans 0.073 eV among these 3 methods, or 12% of their mean size.", "The adsorption energy spans 1.495 eV among these 3 methods, or 26% of their mean size.", "They agree on the sign of each energy that more than one of them gives."], "rates_per_second": {"about": "At 25, 100, 250 and 400 °C, for crossing one copy of that saddle from the site that its barrier counts from, by transition-state theory with no tunnelling or recrossing. Every method takes r²SCAN+rVV10's prefactors, which treat the adatom alone, on a held slab, as a quantum harmonic oscillator. The prefactors haven't been checked against measurements, and an error of 0.1 eV in a barrier changes a rate 49-fold at 25 °C and 5.6-fold at 400 °C.", "hopping, in the easiest direction": {"prefactor": "3.5e12, 3.5e12, 3.5e12, 3.5e12 (from vibrations of 3.8, 3.8 and 5.3 THz at the site, and 4.3 and 4.9 THz across the saddle)", "r²SCAN+rVV10": "9.2e2, 7.7e4, 1.2e7, 2.0e8", "PBEsol": "5.4e1, 8.0e3, 2.4e6, 5.7e7", "RPBE": "2.8e2, 3.0e4, 6.1e6, 1.2e8", "fastest_over_slowest": "17, 9.7, 5, 3.5"}}, "routes_in_r²SCAN+rVV10": {"barrier for hopping, in the easiest direction": "Routes of this height span the whole plane. On the corrected potential one of them has 2 moves, of 1.6 and 1.6 Å, and advances by (-2.8, 0.0) Å."}, "sites_and_saddles_in_r²SCAN+rVV10": {"lowest site": {"place": "an hcp hollow (above an atom of the second layer)", "nearest_neighbours_A": "3 Ru at 2.36", "height_over_the_clean_slab's_outermost_atom_A": 1.58, "most_displaced_atom_of_the_slab": "Ru, by 0.21 Å", "adatom's_Bader_charge_e": -0.06, "adatom's_Hirshfeld_moment_muB": 0.54, "cell's_moment_muB": 2.92, "change_in_the_work_function_eV": -0.29, "atoms_around_the_adatom_A": "Ru 0.00 0.00 0.00; Ru -1.56 -0.90 -1.52; Ru 1.56 -0.90 -1.52; Ru 0.00 1.80 -1.52; Ru 0.00 0.00 -3.57; Ru -2.80 1.62 -1.57; Ru 2.80 1.62 -1.57; Ru 0.00 -3.23 -1.57"}, "saddle of the hop": {"energy_over_the_lowest_site_eV": 0.567, "place": "0.3 Å from a bridge", "nearest_neighbours_A": "2 Ru at 2.30, 1 Ru at 2.71", "height_over_the_clean_slab's_outermost_atom_A": 1.63, "most_displaced_atom_of_the_slab": "Ru, by 0.27 Å", "adatom's_Bader_charge_e": -0.05, "adatom's_Hirshfeld_moment_muB": 1.36, "cell's_moment_muB": 3.57, "change_in_the_work_function_eV": -0.25, "adatom's_rough_share_of_the_motion_along_the_path": 0.85, "atoms_around_the_adatom_A": "Ru 0.00 0.00 0.00; Ru 1.05 1.30 -1.58; Ru -0.60 -1.56 -1.58; Ru -1.93 1.11 -1.54; Ru 2.35 -1.36 -1.59; Ru 0.91 -0.53 -3.61; Ru -0.46 3.49 -1.62; Ru -3.25 -1.35 -1.62; Ru -1.84 -0.54 -3.63; Ru -0.45 1.86 -3.63; Ru 0.92 -3.75 -1.64; Ru 3.70 1.08 -1.64"}, "other site 1": {"energy_over_the_lowest_site_eV": 0.318, "place": "an fcc hollow (above no atom of the second layer)", "nearest_neighbours_A": "3 Ru at 2.32", "height_over_the_clean_slab's_outermost_atom_A": 1.48, "most_displaced_atom_of_the_slab": "Ru, by 0.27 Å", "adatom's_Bader_charge_e": -0.05, "adatom's_Hirshfeld_moment_muB": 0.0, "change_in_the_work_function_eV": -0.2, "atoms_around_the_adatom_A": "Ru 0.00 0.00 0.00; Ru 1.61 0.93 -1.39; Ru 0.00 -1.86 -1.39; Ru -1.61 0.93 -1.39; Ru 2.80 -1.62 -1.46; Ru 0.00 3.24 -1.46; Ru -2.80 -1.62 -1.46; Ru 1.37 -0.79 -3.45; Ru -1.37 -0.79 -3.45; Ru 0.00 1.58 -3.45"}}, "clean_surface": {"work_function_eV": {"r²SCAN+rVV10": 4.99, "PBEsol": 5.04, "RPBE": 4.7}, "top_layer's_d_band_centre_from_the_Fermi_level_eV": {"r²SCAN+rVV10": {"Ru": -1.47}}}, "free_atom": {"moment_muB": {"r²SCAN+rVV10": 4.0, "PBEsol": 4.0, "RPBE": 4.0}}, "run_times": ["r²SCAN+rVV10 relaxation of a bulk metal in the DFT code (2 atoms): 12 s on 8 vCPUs (AMD EPYC).", "r²SCAN+rVV10 relaxation of a clean slab (64 atoms): 934 s on 16 vCPUs (AMD EPYC).", "search for sites and paths on the learned potential PET-MAD-S v1.6.0 (65 atoms): 184 s on 8 vCPUs (AMD EPYC).", "r²SCAN+rVV10 single points that steer the search in the DFT code, 2 runs (65 atoms): 271 to 339 s each on 16 vCPUs (AMD EPYC).", "search for sites and paths on the learned potential PET-MAD-S v1.6.0, corrected to the DFT points so far, 3 runs (65 atoms): 120 to 339 s each on 8 vCPUs (AMD EPYC).", "r²SCAN+rVV10 points that settle a minimum, and its search for lower states, in the DFT code, 2 runs (65 atoms): 1,088 to 1,569 s each on 16 vCPUs (AMD EPYC).", "r²SCAN+rVV10 points that settle a saddle, and its search for lower states, in the DFT code (65 atoms): 2,555 s on 16 vCPUs (AMD EPYC).", "r²SCAN+rVV10 single point of a clean slab, with the search for lower states, in the DFT code (64 atoms): 1,175 s on 16 vCPUs (AMD EPYC).", "r²SCAN+rVV10 states of a free atom in the DFT code (1 atoms): 40 s on 8 vCPUs (AMD EPYC).", "r²SCAN+rVV10 single points for the adatom's vibrations in the DFT code, 2 runs (65 atoms): 877 to 966 s each on 16 vCPUs (AMD EPYC).", "PBEsol relaxation of a bulk metal in the DFT code (2 atoms): 8 s on 8 vCPUs (AMD EPYC).", "PBEsol relaxation of a clean slab, 2 runs (64 atoms): 25 to 280 s each on 16 vCPUs (AMD EPYC).", "PBEsol single point of a clean slab, with the search for lower states, in the DFT code (64 atoms): 391 s on 16 vCPUs (AMD EPYC).", "PBEsol states of a free atom in the DFT code (1 atoms): 14 s on 8 vCPUs (AMD EPYC).", "PBEsol points that settle a minimum, and its search for lower states, in the DFT code (65 atoms): 380 s on 16 vCPUs (AMD EPYC).", "PBEsol points that settle a saddle, and its search for lower states, in the DFT code (65 atoms): 529 s on 16 vCPUs (AMD EPYC).", "RPBE relaxation of a bulk metal in the DFT code (2 atoms): 8 s on 8 vCPUs (AMD EPYC).", "RPBE relaxation of a clean slab, 2 runs (64 atoms): 18 to 343 s each on 16 vCPUs (AMD EPYC).", "RPBE single point of a clean slab, with the search for lower states, in the DFT code (64 atoms): 341 s on 16 vCPUs (AMD EPYC).", "RPBE states of a free atom in the DFT code (1 atoms): 16 s on 8 vCPUs (AMD EPYC).", "RPBE points that settle a minimum, and its search for lower states, in the DFT code (65 atoms): 371 s on 16 vCPUs (AMD EPYC).", "RPBE points that settle a saddle, and its search for lower states, in the DFT code (65 atoms): 607 s on 16 vCPUs (AMD EPYC)."]}